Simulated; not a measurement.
{"material": "HfO2 with Ca on 3.12% of the cation sites and compensating vacancies on 1.56% of the O sites, as a (001) film at -2% biaxial strain", "series": ["Fluorite oxides with 1 Ca on cation sites and 1 anion vacancy, in a cell of 32 formula units, as a (001) film at -2% strain: the host changes", "HfO2 with 1 X on cation sites and 1 anion vacancy, in a cell of 32 formula units, as a (001) film at -2% strain: the element X changes", "HfO2 with 1 Ca on cation sites and 1 anion vacancy, in a cell of 32 formula units, as a (001) film: the strain changes", "HfO2 with n Ca on cation sites and n anion vacancies, in a cell of 32 formula units, as a (001) film at -2% strain: the number n changes"], "method": "Plane-wave PAW DFT in our DFT code, with static nuclei, in a neutral periodic cell of 32 formula units, Hf31CaO63. Structures were searched with the learned potential PET-MAD, which also proposed the steps, and relaxed on r²SCAN+rVV10's forces at the k-point (¼, ¼, ¼). Values in r²SCAN, PBEsol and LDA are each relaxed again in that functional, on its own lattice, and HSE06's are single points on the r²SCAN+rVV10 structures. Energies, gaps and charges are taken on four k-points that include Γ, after a search for lower electronic states, which also tries spin in the main method, and in the others if the gap is narrow. A gap is between the last filled and the first empty level there, a defect's included. The smooth cutoff is centred at 570 eV, or 510 eV in HSE06. The film is a bulk cell with no surfaces, whose plane is held at this strain from the same composition's stress-free polar phase (positive is tensile). It can stretch and shear out of that plane. The polar phase's long axis is a, its polar and spacer layers alternate along b, and its polar axis is c. Space groups are those of the pure oxides. The starting state was tested for a plateau by relaxing its atoms further, towards 0.001 eV/Å, and then its cell if they moved, and any fall of over 0.5 meV per formula unit was kept. The reversed states and any minimum on a route weren't tested so. The cations are in one fixed quasi-random arrangement. Coordinations are Hoppe's effective ones, with their weighted bond lengths. The dopants' and vacancies' sites aren't searched again in the reversed state, so it can differ in energy. Uniform reversal is a climbing elastic band on which the rows of anions along c are held in step, as is the ions' net shift along a and b. The atoms are otherwise free. A barrier is its top over the starting state. That top wasn't tested for a second unstable direction, so a lower way may lie beside it. The polarisation is half the charge that a reversal moves along c, by Berry phases. Those phases, and the images' and the reversed state's energies, are at (¼, ¼, ¼). The steepest slope is the field along c at which the band's own path would run downhill throughout. Nothing is relaxed in a field, so it only estimates the intrinsic coercive field. Real films switch by nuclei and moving walls, at lower fields. The free path holds no atoms, and its barrier depends on the cell's size. It was searched with PET-MAD, on which its way between the saddles rests. The other methods have only the saddle that is highest in the main one.", "known_errors": ["The checks against measurements give mean differences, for r²SCAN+rVV10 unless another method is named. Our marks were set beforehand. A value's is in brackets, and changes between compositions or stresses have to be within 50% of their size, with 80% going the right way.", "The polarisation by the tetragonal route, against spontaneous ones inferred from Y-doped HfO2 films: 12% off on 3 values (mark 20%). This met our marks.", "That polarisation, against √3 times the remanent one of (111) HfO2 films with Ce, Y or Zr: 2.1 times as large on 5 values (mark 20%); the changes are 46% off; 2 of 2 go the right way. This missed our marks. A remanent value counts only the part of a film that is polar and switches.", "The steepest slope of a uniform reversal's energy against its polarisation, on the route where it's least, against the coercive fields along c of (111) HfO2 films with Ce, Y or Zr: 7.7 times as large on 5 values (mark 50%). This missed our marks. Films switch by nuclei and moving walls.", "Barriers have no measured values. Other dopants weren't checked, nor the effects of vacancies or strain.", "VASP's r²SCAN+rVV10 differs by 4% on 22 barriers (of 74 meV per formula unit on average).", "In undoped crystals, on 24 barriers (of 106 meV per formula unit on average), the differences from the RPA are 5% for r²SCAN+rVV10, 7% for r²SCAN, 5% for PBEsol, 9% for LDA and 12% for HSE06.", "The free path is searched twice, the second time harder, and the lower sound one is kept. ", "Our DFT code warns that the Berry phases' mesh is coarse, but 2×2×4 k-points changed 15 polarisations by 0.3% at most.", "Another quasi-random arrangement of the dopants changed 48 uniform barriers by 11% on average, and 37 meV per formula unit at most."], "starting_state": {"r²SCAN+rVV10": {"a_b_c_A": [5.131, 4.921, 5.132], "angles_deg": [89.9, 90.1, 90.0], "volume_per_cation_site_A3": 32.39, "by_element": {"Ca": {"coordination": 5.9, "bond_A": 2.27, "bader_charge_e": 1.57}, "Hf": {"coordination": 6.7, "bond_A": 2.112, "bader_charge_e": 2.72}, "O": {"coordination": 3.4, "bond_A": 2.113, "bader_charge_e": -1.36}}, "mean_anion_shifts_from_fluorite_A": {"tetragonal_along_a": 0.331, "polar_along_c": 0.29, "antipolar_along_c": 0.291}, "mean_stress_in_the_plane_GPa": -10.1}, "gap_eV": {"r²SCAN+rVV10": 4.07, "HSE06": 5.24}}, "uniform_reversal": {"by the tetragonal structure": {"motion": "The threefold oxygens go back through their fluorite sites, and the same layers end polar.", "barrier_meV_per_formula_unit": {"r²SCAN+rVV10": 69.6, "r²SCAN": 69.7, "PBEsol": 63.5, "LDA": 60.3, "HSE06": 62.3}, "polarisation_uC_per_cm2": {"r²SCAN+rVV10": 55.2, "r²SCAN": 53.8, "PBEsol": 55.4, "LDA": 57.0}, "steepest_slope_as_a_field_there_and_back_MV_per_cm": {"r²SCAN+rVV10": [15.3, 12.6], "r²SCAN": [15.2, 12.8], "PBEsol": [14.1, 11.7], "LDA": [13.7, 11.7]}, "reversed_state's_energy_meV_per_formula_unit": {"r²SCAN+rVV10": 22.0, "r²SCAN": 21.0, "PBEsol": 19.7, "LDA": 20.4}, "r²SCAN+rVV10": {"tetragonal_minimum": "yes", "anions'_mean_travel_against_the_cations_A": 0.56, "effective_charge_of_an_anion_over_that_travel_e": -2.02, "images": {"charge_switched_uC_per_cm2": [0.0, 6.5, 13.6, 22.6, 34.1, 41.6, 52.6, 66.8, 79.3, 88.4, 96.4, 103.7, 110.4], "energy_meV_per_formula_unit": [0.0, 8.6, 29.3, 53.3, 64.4, 61.3, 56.2, 63.0, 69.4, 64.1, 48.3, 30.2, 22.0], "largest_force_left_eV_per_A": 0.03}}, "top": {"r²SCAN+rVV10": {"a_b_c_A": [5.131, 4.921, 5.123], "angles_deg": [90.7, 89.9, 90.0], "volume_per_cation_site_A3": 32.33, "by_element": {"Ca": {"coordination": 6.6, "bond_A": 2.281, "bader_charge_e": 1.57}, "Hf": {"coordination": 6.6, "bond_A": 2.114, "bader_charge_e": 2.73}, "O": {"coordination": 3.3, "bond_A": 2.118, "bader_charge_e": -1.37}}, "mean_anion_shifts_from_fluorite_A": {"tetragonal_along_a": 0.259, "polar_along_c": -0.104, "antipolar_along_c": -0.083}, "mean_stress_in_the_plane_GPa": -10.5}, "gap_eV": {"r²SCAN+rVV10": 4.53, "HSE06": 5.7}}}, "with the layers changing roles": {"motion": "The spacer layers turn polar as the polar ones turn into spacers. Halfway is the Pbcn structure, or the tetragonal one where the antipolar shift vanishes.", "barrier_meV_per_formula_unit": {"r²SCAN+rVV10": 81.3, "r²SCAN": 80.7, "PBEsol": 74.9, "LDA": 72.6, "HSE06": 74.0}, "polarisation_uC_per_cm2": {"r²SCAN+rVV10": 56.0, "r²SCAN": 54.3, "PBEsol": 55.8, "LDA": 57.4}, "steepest_slope_as_a_field_there_and_back_MV_per_cm": {"r²SCAN+rVV10": [15.5, 15.1], "r²SCAN": [15.6, 15.0], "PBEsol": [14.4, 13.9], "LDA": [14.1, 13.9]}, "reversed_state's_energy_meV_per_formula_unit": {"r²SCAN+rVV10": 24.1, "r²SCAN": 23.5, "PBEsol": 23.9, "LDA": 25.7}, "antipolar_shift_near_halfway_A": {"r²SCAN+rVV10": 0.02, "r²SCAN": 0.01, "PBEsol": 0.01, "LDA": 0.01}, "r²SCAN+rVV10": {"anions'_mean_travel_against_the_cations_A": 0.568, "effective_charge_of_an_anion_over_that_travel_e": -2.02, "images": {"charge_switched_uC_per_cm2": [0.0, 3.5, 7.0, 10.7, 15.1, 20.0, 25.2, 30.7, 36.3, 42.7, 50.4, 59.4, 67.0, 74.2, 81.2, 85.5, 90.6, 95.5, 99.7, 103.9, 108.0, 112.0], "energy_meV_per_formula_unit": [0.0, 2.7, 9.7, 20.1, 33.8, 48.1, 59.4, 66.6, 68.6, 66.6, 63.2, 62.9, 69.6, 77.1, 81.1, 79.4, 72.2, 60.8, 47.9, 35.8, 27.4, 24.1], "largest_force_left_eV_per_A": 0.08}}, "top": {"r²SCAN+rVV10": {"a_b_c_A": [5.131, 4.921, 5.127], "angles_deg": [90.5, 89.8, 90.0], "volume_per_cation_site_A3": 32.36, "by_element": {"Ca": {"coordination": 6.6, "bond_A": 2.287, "bader_charge_e": 1.57}, "Hf": {"coordination": 6.5, "bond_A": 2.112, "bader_charge_e": 2.73}, "O": {"coordination": 3.3, "bond_A": 2.115, "bader_charge_e": -1.37}}, "mean_anion_shifts_from_fluorite_A": {"tetragonal_along_a": 0.264, "polar_along_c": -0.111, "antipolar_along_c": 0.098}, "mean_stress_in_the_plane_GPa": -10.8}, "gap_eV": {"r²SCAN+rVV10": 4.43, "HSE06": 5.58}}}, "across the cation planes": {"motion": "The threefold oxygens go on through a plane of cations, by the Pbcm structure. That moves charge the opposite way to the other two routes.", "barrier_meV_per_formula_unit": {"r²SCAN+rVV10": 147.4, "r²SCAN": 157.4, "PBEsol": 145.6, "LDA": 144.9, "HSE06": 166.1}, "polarisation_uC_per_cm2": {"r²SCAN+rVV10": 65.5, "r²SCAN": 66.3, "PBEsol": 65.5, "LDA": 66.0}, "steepest_slope_as_a_field_there_and_back_MV_per_cm": {"r²SCAN+rVV10": [21.8, 21.1], "r²SCAN": [21.8, 22.0], "PBEsol": [21.7, 21.6], "LDA": [23.6, 22.4]}, "reversed_state's_energy_meV_per_formula_unit": {"r²SCAN+rVV10": -0.1, "r²SCAN": -0.1, "PBEsol": -0.2, "LDA": -0.2}, "r²SCAN+rVV10": {"anions'_mean_travel_against_the_cations_A": 0.684, "effective_charge_of_an_anion_over_that_travel_e": -1.97, "images": {"charge_switched_uC_per_cm2": [0.0, 6.8, 14.9, 23.9, 33.8, 44.1, 53.9, 63.7, 68.5, 81.8, 88.6, 97.7, 107.2, 116.5, 124.5, 131.1], "energy_meV_per_formula_unit": [0.0, 8.4, 36.4, 75.9, 114.2, 140.2, 147.4, 141.4, 131.8, 134.3, 129.7, 108.6, 71.5, 32.7, 7.5, -0.1], "largest_force_left_eV_per_A": 0.07}}, "top": {"r²SCAN+rVV10": {"a_b_c_A": [5.131, 4.921, 5.095], "angles_deg": [90.2, 90.3, 90.0], "volume_per_cation_site_A3": 32.16, "by_element": {"Ca": {"coordination": 5.6, "bond_A": 2.276, "bader_charge_e": 1.57}, "Hf": {"coordination": 6.3, "bond_A": 2.106, "bader_charge_e": 2.71}, "O": {"coordination": 3.2, "bond_A": 2.1, "bader_charge_e": -1.36}}, "mean_anion_shifts_from_fluorite_A": {"tetragonal_along_a": 0.373, "polar_along_c": 0.568, "antipolar_along_c": 0.577}, "mean_stress_in_the_plane_GPa": -6.2}, "gap_eV": {"r²SCAN+rVV10": 3.69, "HSE06": 4.82}}}}, "easiest_uniform_route": {"r²SCAN+rVV10": "by the tetragonal structure", "r²SCAN": "by the tetragonal structure", "PBEsol": "by the tetragonal structure", "LDA": "by the tetragonal structure", "HSE06": "by the tetragonal structure"}, "lowest_free_path_found": {"search": "PET-MAD relaxed 14 paths, towards 3 reversed states. The one that was kept, by its r²SCAN+rVV10 top, began as the route across the cation planes, taken by single rows of oxygen. It has 8 high summits in PET-MAD, of which r²SCAN+rVV10 refined 2.", "barrier_meV_per_formula_unit": {"r²SCAN+rVV10": 30.0, "r²SCAN": 30.4, "PBEsol": 28.6, "LDA": 30.5, "HSE06": 31.8}, "PET-MAD": {"deepest_well_on_the_way_under_both_polar_states_meV_per_formula_unit": 27}, "r²SCAN+rVV10": {"barrier_eV_per_cell": 0.96, "barrier_over_the_lowest_uniform_one": 0.43, "rows_of_oxygen_at_the_top": {"under a fifth of the way": 7, "on their way": 1, "over four fifths of the way": 0}}, "top": {"r²SCAN+rVV10": {"a_b_c_A": [5.131, 4.921, 5.143], "angles_deg": [88.6, 89.9, 90.0], "volume_per_cation_site_A3": 32.45, "by_element": {"Ca": {"coordination": 5.8, "bond_A": 2.278, "bader_charge_e": 1.57}, "Hf": {"coordination": 6.6, "bond_A": 2.11, "bader_charge_e": 2.72}, "O": {"coordination": 3.4, "bond_A": 2.109, "bader_charge_e": -1.36}}, "mean_anion_shifts_from_fluorite_A": {"tetragonal_along_a": 0.331, "polar_along_c": 0.358, "antipolar_along_c": 0.365}, "mean_stress_in_the_plane_GPa": -9.2}, "gap_eV": {"r²SCAN+rVV10": 4.19, "HSE06": 5.36}}}, "changes": {"from": "HfO2 with Ca on 3.12% of the cation sites and compensating vacancies on 1.56% of the O sites, as a (001) film at 0% biaxial strain", "the barrier to uniform reversal by the tetragonal structure, in meV per formula unit": {"r²SCAN+rVV10": 0.6, "r²SCAN": 0.1, "PBEsol": -1.2, "LDA": -2.5, "HSE06": -2.0, "methods_agree_on_the_sign": "too close to tell"}, "the barrier to uniform reversal with the layers changing roles, in meV per formula unit": "Not compared, as the two cases' bands pass by different structures halfway.", "the barrier to uniform reversal across the cation planes, in meV per formula unit": {"r²SCAN+rVV10": -20.5, "r²SCAN": -22.8, "PBEsol": -23.9, "LDA": -22.3, "HSE06": -30.6, "methods_agree_on_the_sign": "yes"}, "the barrier on the lowest free path found, in meV per formula unit": {"r²SCAN+rVV10": -5.8, "r²SCAN": -5.0, "PBEsol": -3.5, "LDA": -4.4, "HSE06": -5.2, "methods_agree_on_the_sign": "yes", "note": "The other case's record lists a doubt on this."}, "the polarisation that reverses by the tetragonal structure, in μC/cm²": {"r²SCAN+rVV10": 5.7, "r²SCAN": 5.9, "PBEsol": 5.4, "LDA": 4.9, "methods_agree_on_the_sign": "yes"}, "the polarisation that reverses across the cation planes, in μC/cm²": {"r²SCAN+rVV10": -1.0, "r²SCAN": -1.3, "PBEsol": -0.8, "LDA": -0.1, "methods_agree_on_the_sign": "too close to tell"}}, "r²SCAN+rVV10_structure_at_the_top_by_the_tetragonal_structure": {"cell_A": [[10.261, 0.0, 0.0], [0.0, 9.841, 0.0], [0.019, -0.123, 10.246]], "fractional_positions": {"Ca": "0.9964 0.0030 0.0240", "Hf": "0.9968 0.0042 0.5262; 0.0058 0.2393 0.2730; 0.0090 0.2451 0.7760; 0.9947 0.5053 0.0262; 0.9963 0.4937 0.5159; 0.0047 0.7518 0.2756; 0.0189 0.7352 0.7602; 0.2513 0.9996 0.2704; 0.2604 0.0109 0.7807; 0.2385 0.2468 0.0273; 0.2425 0.2490 0.5264; 0.2521 0.5054 0.2774; 0.2643 0.5091 0.7821; 0.2363 0.7499 0.0280; 0.2475 0.7542 0.5240; 0.4926 0.0066 0.0280; 0.4902 0.0067 0.5249; 0.5016 0.2471 0.2761; 0.5103 0.2548 0.7769; 0.4900 0.5082 0.0332; 0.4921 0.5044 0.5254; 0.5077 0.7459 0.2828; 0.5184 0.7481 0.7800; 0.7533 0.0030 0.2726; 0.7438 0.0135 0.7630; 0.7421 0.2398 0.0254; 0.7443 0.2530 0.5185; 0.7561 0.5001 0.2750; 0.7627 0.5067 0.7755; 0.7396 0.7421 0.0363; 0.7520 0.7520 0.5268", "O": "0.1435 0.1233 0.1537; 0.1035 0.1178 0.3985; 0.1455 0.1119 0.6439; 0.1174 0.1257 0.8906; 0.0840 0.3620 0.1316; 0.1517 0.3681 0.3856; 0.0881 0.3569 0.6287; 0.1652 0.3684 0.8824; 0.1408 0.6129 0.1445; 0.1046 0.6203 0.3958; 0.1511 0.6166 0.6485; 0.1131 0.6173 0.8971; 0.1051 0.8613 0.1461; 0.1548 0.8675 0.3855; 0.0944 0.8576 0.6229; 0.1461 0.8664 0.8771; 0.3899 0.1378 0.1483; 0.3527 0.1314 0.3983; 0.3939 0.1414 0.6495; 0.3619 0.1426 0.9013; 0.3365 0.3949 0.1274; 0.4024 0.3874 0.3812; 0.3382 0.3956 0.6286; 0.4181 0.4008 0.8769; 0.3884 0.6414 0.1514; 0.3561 0.6321 0.3982; 0.4031 0.6424 0.6489; 0.3632 0.6449 0.9004; 0.3432 0.8952 0.1216; 0.4032 0.8851 0.3828; 0.3420 0.8963 0.6286; 0.4161 0.8968 0.8732; 0.6379 0.1109 0.1437; 0.6026 0.1181 0.3923; 0.6405 0.1284 0.6398; 0.6047 0.1167 0.8930; 0.5862 0.3574 0.1283; 0.6508 0.3667 0.3822; 0.5926 0.3743 0.6350; 0.6708 0.3583 0.8759; 0.6371 0.6128 0.1559; 0.6076 0.6211 0.4054; 0.6536 0.6296 0.6549; 0.6132 0.6155 0.9050; 0.5899 0.8602 0.1350; 0.6550 0.8666 0.3894; 0.5998 0.8786 0.6412; 0.6811 0.8660 0.8878; 0.8779 0.1424 0.1571; 0.8543 0.1237 0.4032; 0.8916 0.1312 0.6474; 0.8567 0.1249 0.8917; 0.8329 0.3974 0.1157; 0.8996 0.3781 0.3774; 0.8398 0.3885 0.6262; 0.9177 0.4001 0.8706; 0.8914 0.6318 0.1515; 0.8540 0.6256 0.4007; 0.9023 0.6241 0.6430; 0.8668 0.6609 0.8950; 0.8443 0.8796 0.1379; 0.9005 0.8770 0.3956; 0.8562 0.8749 0.6623"}}, "run_times": ["tighter r²SCAN+rVV10 relaxations of the phases in our DFT code, 7 runs (95 atoms): 57 to 137 s each on 8 vCPUs (AMD EPYC, Intel Xeon).", "one route's r²SCAN+rVV10 relaxations and elastic bands in our DFT code, with starts and steps from PET-MAD, 3 runs (95 atoms): 1,110 to 2,558 s each on 8 vCPUs (Intel Xeon).", "a search for paths with PET-MAD, and its r²SCAN+rVV10 saddles in our DFT code, 2 runs (95 atoms): 1,098 to 1,677 s each on 16 vCPUs (AMD EPYC, Intel Xeon).", "r²SCAN+rVV10 single points in our DFT code, with a search for lower electronic states and Bader charges (95 atoms): 3,145 s on 8 vCPUs (Intel Xeon).", "the phases, bands and saddle relaxed again in r²SCAN, in our DFT code, with steps from PET-MAD (95 atoms): 2,796 s on 8 vCPUs (Intel Xeon).", "tighter r²SCAN relaxations of the phases in our DFT code (95 atoms): 378 s on 8 vCPUs (Intel Xeon).", "r²SCAN single points in our DFT code, with a search for lower electronic states (95 atoms): 796 s on 8 vCPUs (AMD EPYC).", "the phases, bands and saddle relaxed again in PBEsol, in our DFT code, with steps from PET-MAD (95 atoms): 1,535 s on 8 vCPUs (Intel Xeon).", "tighter PBEsol relaxations of the phases in our DFT code (95 atoms): 339 s on 8 vCPUs (Intel Xeon).", "PBEsol single points in our DFT code, with a search for lower electronic states (95 atoms): 351 s on 8 vCPUs (Intel Xeon).", "the phases, bands and saddle relaxed again in LDA, in our DFT code, with steps from PET-MAD (95 atoms): 1,768 s on 8 vCPUs (AMD EPYC).", "tighter LDA relaxations of the phases in our DFT code (95 atoms): 193 s on 8 vCPUs (Intel Xeon).", "LDA single points in our DFT code, with a search for lower electronic states (95 atoms): 252 s on 8 vCPUs (Intel Xeon).", "HSE06 single points in our DFT code, with a search for lower electronic states (95 atoms): 3,683 s on 16 vCPUs (Intel Xeon).", "r²SCAN+rVV10 single points in our DFT code, with a search for lower electronic states and Berry phases (95 atoms): 3,185 s on 8 vCPUs (Intel Xeon).", "r²SCAN single points in our DFT code, with a search for lower electronic states and Berry phases (95 atoms): 3,812 s on 8 vCPUs (AMD EPYC).", "PBEsol single points in our DFT code, with a search for lower electronic states and Berry phases (95 atoms): 932 s on 8 vCPUs (Intel Xeon).", "LDA single points in our DFT code, with a search for lower electronic states and Berry phases (95 atoms): 1,442 s on 8 vCPUs (Intel Xeon)."]}